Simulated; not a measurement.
{"formula": "C19H25NO8", "space_group": "P1", "property": "relaxed structure and formation energy", "method": {"name": "r²SCAN+rVV10", "program": "dft", "known_error": "On molecular and organic crystals with hydrogen in our tests, none with a Hubbard U, it put 14 formation energies 0.1 eV per atom below their measured enthalpies, and made volumes 5% too small, on average. Its competing phases and elements may have used any of our builds. Put on one zero, their energies agreed within 0.13 meV per atom in nine of ten, but about one magnetic run in fifty ended in another state."}, "notes": ["The hull is built from a list of measured and predicted phases of these elements, in the same method. Most of those were relaxed by a learned potential and then loosely by DFT, which in a few left the potential's cell as it was.", "The formation energy leaves out zero-point energy, which matters with so much hydrogen, and in our tests those of compounds rich in N–H bonds lay 0.06 to 0.19 eV per atom below their measured enthalpies.", "The cohesive energy is relative to free atoms, and not to free molecules.", "An organic compound can lie far above the hull and still keep, since its bonds change only over high barriers.", "The groups are judged by their atoms' distances, and leave out bonds to metals.", "A label such as C1 counts that element's sites, in the structure's order.", "The formation energy is relative to graphite, H₂ molecules, O₂ molecules and N₂ molecules.", "Our list of phases has no other structure of this formula, so none was compared.", "In a crystal of molecules, the gap in r²SCAN+rVV10 was typically 35 to 45% narrower than by G₀W₀ in our tests."], "caution": "Some of these results are doubtful; see the notes after them.", "values": {"formation_energy_eV_per_atom": -0.378, "energy_above_hull_meV_per_atom": 170, "cohesive_energy_eV_per_atom": 4.76, "band_gap_eV": 3.4, "gap_is_direct": false, "least_direct_gap_eV": 3.43, "density_g_per_cm3": 1.39, "volume_Å3_per_atom": 8.91, "magnetic_order": "none", "covalent_groups_of_non_metals_per_formula_unit": {"C19H25NO8": 1}, "dimensions_of_bonding": 0, "is_polar": true, "nearest_neighbours_Å": {"H–N": 1.02, "C–H": 1.08, "C–O": 1.21, "C–C": 1.39}, "neighbours": {"C1, C13 and C14": "3 H at 1.08 to 1.09 Å and 1 O at 1.44 to 1.45 Å", "C2, C7 and C19": "3 C at 1.39 to 1.50 Å", "C3": "1 H at 1.10 Å, 1 N at 1.45 Å and 2 C at 1.53 Å", "C4, C5 and C16": "1 H at 1.08 to 1.09 Å and 2 C at 1.39 to 1.40 Å (C–C–C 120 to 121°)", "C6, C11 and C12": "3 H at 1.09 Å and 1 C at 1.52 Å", "C8": "2 O at 1.22 and 1.34 Å and 1 N at 1.36 Å", "C9": "1 O at 1.48 Å and 3 C at 1.52 Å", "C10, C17 and C18": "2 O at 1.21 to 1.34 Å (123 to 124° apart) and 1 C at 1.48 to 1.53 Å", "C15": "2 H at 1.09 Å (107° apart) and 2 C at 1.50 and 1.53 Å (C–C–C 112°)", "H1, H2, H3, H4, H5, H6, H7, H8, H9, H10, H11, H12, H13, H14, H15, H16, H17, H18, H19, H20, H21, H22, H23 and H24": "1 C at 1.08 to 1.10 Å", "H25": "1 N at 1.02 Å, facing 1 O at 1.89 Å (N–H···O 159°)", "O1, O4, O5 and O7": "1 C at 1.21 to 1.22 Å", "O2, O3, O6 and O8": "2 C at 1.33 to 1.48 Å (114 to 122° apart)", "N": "1 H at 1.02 Å and 2 C at 1.36 and 1.45 Å (C–N–C 121°)"}, "lowest_mixture_of_other_formulas": [{"formula": "H2O", "space_group": "R-3", "share_of_atoms": 0.396, "formation_energy_eV_per_atom": -1.067, "structure_is_from": "the Materials Project"}, {"formula": "C", "share_of_atoms": 0.33}, {"formula": "CH4", "space_group": "I-43m", "share_of_atoms": 0.141, "formation_energy_eV_per_atom": -0.258, "structure_is_from": "the Materials Project"}, {"formula": "NH3·H2O", "space_group": "Pbca", "share_of_atoms": 0.132, "formation_energy_eV_per_atom": -0.675}], "energy_above_that_mixture_meV_per_atom": 170}, "structure": {"cell": {"a": 5.02, "b": 9.727, "c": 9.954, "alpha": 84.44, "beta": 77.35, "gamma": 88.75}, "sites": [["C", "1a", 0, 0, 0], ["C", "1a", -0.0089, 0.4732, 0.7015], ["C", "1a", 0.0118, 0.7809, 0.3247], ["C", "1a", 0.1334, 0.7497, 0.645], ["C", "1a", 0.1728, 0.5278, 0.7697], ["C", "1a", 0.1509, 0.1845, 0.2882], ["C", "1a", 0.2427, 0.6668, 0.742], ["C", "1a", 0.2234, 0.5542, 0.2914], ["C", "1a", 0.3372, 0.3078, 0.277], ["C", "1a", 0.4225, 0.7332, 0.8167], ["C", "1a", 0.4741, 0.2958, 0.3994], ["C", "1a", 0.5378, 0.3218, 0.1378], ["C", "1a", 0.6694, 0.7069, 0.9916], ["C", "1a", 0.643, 0.1427, 0.7137], ["C", "1a", 0.8381, 0.7869, 0.4715], ["C", "1a", 0.8809, 0.557, 0.6053], ["C", "1a", 0.905, 0.8856, 0.2246], ["C", "1a", 0.9165, 0.3257, 0.739], ["C", "1a", 0.9523, 0.6962, 0.5757], ["H", "1a", 0.0529, 0.1, 0.0267], ["H", "1a", 0.0175, 0.1704, 0.3911], ["H", "1a", 0.1247, 0.9792, 0.9005], ["H", "1a", 0.0231, 0.1991, 0.2127], ["H", "1a", 0.1893, 0.8581, 0.6259], ["H", "1a", 0.2241, 0.8086, 0.3205], ["H", "1a", 0.2541, 0.4617, 0.8449], ["H", "1a", 0.2761, 0.0921, 0.2703], ["H", "1a", 0.324, 0.3108, 0.4944], ["H", "1a", 0.4284, 0.3416, 0.0543], ["H", "1a", 0.5434, 0.77, 1.0658], ["H", "1a", 0.6402, 0.3687, 0.3877], ["H", "1a", 0.5562, 0.1913, 0.4088], ["H", "1a", 0.4908, 0.1248, 0.655], ["H", "1a", 0.5543, 0.1264, 0.8239], ["H", "1a", 0.6309, 0.7549, 0.4712], ["H", "1a", 0.7583, 0.621, 0.0446], ["H", "1a", 0.6838, 0.4048, 0.1315], ["H", "1a", 0.6504, 0.2253, 0.1235], ["H", "1a", 0.7353, 0.5139, 0.5549], ["H", "1a", 0.8269, 0.7698, 0.9221], ["H", "1a", 0.7835, 0.9974, 0.9997], ["H", "1a", 0.8271, 0.8938, 0.4971], ["H", "1a", 0.8176, 0.0741, 0.6884], ["H", "1a", 0.8303, 0.6016, 0.2829], ["O", "1a", 0.0168, 0.2497, 0.8187], ["O", "1a", 0.067, 0.8929, 0.0987], ["O", "1a", 0.1445, 0.4255, 0.2827], ["O", "1a", 0.4901, 0.8538, 0.7933], ["O", "1a", 0.4475, 0.5887, 0.3065], ["O", "1a", 0.5, 0.6464, 0.9136], ["O", "1a", 0.7027, 0.9557, 0.2563], ["O", "1a", 0.7259, 0.2846, 0.6763], ["N", "1a", 0.0155, 0.6435, 0.2801]], "relaxed_in": "r²SCAN+rVV10", "before_relaxation": {"source": "a measured one from the Crystallography Open Database", "space_group": "P1", "cell": {"a": 5.092, "b": 9.917, "c": 10.67, "alpha": 81.11, "beta": 77.65, "gamma": 87.41}, "sites": [["C", "1a", 0, 0, 0], ["C", "1a", 0.0068, 0.4786, 0.6794], ["C", "1a", 0.0148, 0.7801, 0.3116], ["C", "1a", 0.1206, 0.7509, 0.6147], ["C", "1a", 0.1747, 0.5354, 0.7435], ["C", "1a", 0.213, 0.2068, 0.2395], ["C", "1a", 0.231, 0.6714, 0.7111], ["C", "1a", 0.2439, 0.5645, 0.271], ["C", "1a", 0.3787, 0.3266, 0.2511], ["C", "1a", 0.3968, 0.7415, 0.7792], ["C", "1a", 0.4839, 0.3004, 0.3728], ["C", "1a", 0.598, 0.3585, 0.1322], ["C", "1a", 0.6322, 0.7228, 0.9488], ["C", "1a", 0.715, 0.1413, 0.6877], ["C", "1a", 0.8398, 0.7814, 0.4465], ["C", "1a", 0.8994, 0.5552, 0.5839], ["C", "1a", 0.9166, 0.888, 0.2127], ["C", "1a", 0.9424, 0.3312, 0.7217], ["C", "1a", 0.955, 0.6947, 0.5498], ["H", "1a", 0.015, 0.0875, 0.0256], ["H", "1a", 0.063, 0.1938, 0.312], ["H", "1a", 0.1219, 0.9948, 0.9186], ["H", "1a", 0.1476, 0.2255, 0.1604], ["H", "1a", 0.1592, 0.8434, 0.5938], ["H", "1a", 0.1979, 0.8036, 0.3147], ["H", "1a", 0.2477, 0.4817, 0.8074], ["H", "1a", 0.3228, 0.1256, 0.2387], ["H", "1a", 0.3362, 0.2858, 0.4461], ["H", "1a", 0.5188, 0.3864, 0.058], ["H", "1a", 0.5269, 0.7938, 0.9884], ["H", "1a", 0.5847, 0.3776, 0.3791], ["H", "1a", 0.5984, 0.2208, 0.3716], ["H", "1a", 0.604, 0.119, 0.6317], ["H", "1a", 0.6181, 0.1244, 0.7762], ["H", "1a", 0.6623, 0.7487, 0.4481], ["H", "1a", 0.6805, 0.6552, 0.015], ["H", "1a", 0.7058, 0.4309, 0.1431], ["H", "1a", 0.7079, 0.2787, 0.1194], ["H", "1a", 0.7893, 0.5146, 0.5417], ["H", "1a", 0.7924, 0.7611, 0.892], ["H", "1a", 0.8192, 0.9884, 0.9907], ["H", "1a", 0.8202, 0.8745, 0.4649], ["H", "1a", 0.8756, 0.086, 0.6776], ["H", "1a", 0.888, 0.6189, 0.2493], ["O", "1a", 0.0228, 0.2585, 0.8057], ["O", "1a", 0.0659, 0.8937, 0.0976], ["O", "1a", 0.179, 0.4389, 0.257], ["O", "1a", 0.4549, 0.8613, 0.7507], ["O", "1a", 0.4587, 0.5967, 0.2835], ["O", "1a", 0.4771, 0.6602, 0.8752], ["O", "1a", 0.7289, 0.9604, 0.2378], ["O", "1a", 0.7864, 0.2855, 0.6537], ["N", "1a", 0.0254, 0.6468, 0.2725]]}}, "measured": ["Measured at an unlisted temperature: a = 5.092 Å, b = 9.917 Å, c = 10.670 Å, α = 81.11°, β = 77.65° and γ = 87.41° (Chem.Commun., 2014; COD 7115490). The relaxed volume is 9.2% smaller. In the measured cell, the relaxed fractional coordinates put the farthest atom 0.67 Å from its measured place. One C atom's 2 nearest O in the measured crystal lie at a mean of 1.24 Å, and in the relaxed one the same atoms lie at a mean of 1.27 Å. Either the calculation or the measurement may be at fault, since published coordinates are often much less sure than the cell."], "notes_on_the_results": {"notes": ["DFT reaches this structure both by itself and after a learned potential has taken the relaxation's first steps. No distortion of lower symmetry was looked for, except any that an order of spins or orbitals brings, so the crystal may be unstable against one.", "The crystal's relaxation moved far from the starting structure.", "Its volume ends 9% smaller and its cell's c ends 7% shorter than in the measured structure from which it began. The calculation leaves out thermal and zero-point expansion.", "The strongest bonds, judged by their lengths, form separate C₁₉H₂₅O₈N groups, and the shortest contact between those is H–O at 1.89 Å. Between atoms other than H it is O–N at 2.86 Å.", "No moments survive from a start with parallel spins.", "The band gap is indirect, from the zone-boundary point k = (0.5, 0, 0.5) to the zone-boundary point k = (0.5, 0.5, 0.5). The least direct gap lies at the zone-boundary point k = (0.5, 0.5, 0.5). Here k is in the reciprocal axes of the conventional cell."]}, "run_times": {"relaxation_and_ground_state": ["The learned potential PET-MAD, first guess at the structure, which DFT may not use (53 atoms): 59 s on 4 vCPUs (AMD EPYC).", "r²SCAN+rVV10 single point, 2 runs (53 atoms, 20 k-points, spin-polarised): 32 to 33 s each on 16 vCPUs (Intel Xeon).", "r²SCAN+rVV10 relaxation, 5 runs (53 atoms): from 9 s (20 k-points, 2 steps) to 50 s (20 k-points, 14 steps) on 16 vCPUs, summing to 2.7 min.", "r²SCAN+rVV10 single point with band energies, 2 runs (53 atoms, 20 k-points): 18 s (bands at 69 k-points) and 19 s (bands at 14 k-points) on 16 vCPUs.", "Together these used 74 vCPU-minutes."]}}